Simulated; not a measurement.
{"material": "amorphous Ge₄₅Sb₁₈Te₃₇", "nominal_atomic_percent": {"Ge": 45.0, "Sb": 18.0, "Te": 37.0}, "how_its_cells_were_made": "A learned potential (a NEP) cooled 6 melts of about 100 atoms (starting temperature 1200 K) at 0.7 K/ps, under 0.3 GPa, and another, PET-MAD, annealed them. VASP, in r²SCAN+rVV10 without spin, then relaxed each glass's atoms and volume at 0 K. The melts were cooled under a load, which was chosen to bring six trial glasses near their measured densities. So fast a quench leaves more disorder than a real glass has, and the composition may really crystallise or unmix.", "cell": "Number 6 of 6. One cell's values scatter about the glass's.", "atoms_in_the_cell": {"Ge": 45, "Sb": 18, "Te": 37}, "structure": {"method": "A learned potential's quench, last relaxed in r²SCAN+rVV10 by our DFT code.", "cubic_cell_side_angstrom": 14.426, "positions_angstrom": {"Ge": [[1.26, 8.33, 8.04], [12.26, 0.23, 4.67], [3.18, 9.95, 6.76], [9.65, 13.91, 12.49], [7.72, 3.72, 1.03], [7.63, 1.63, 10.33], [5.59, 7.94, 11.65], [2.98, 10.54, 12.92], [9.27, 11.28, 0.71], [6.57, 1.96, 14.05], [4.9, 6.4, 8.41], [13.24, 0.84, 10.63], [5.84, 7.24, 4.96], [9.97, 13.01, 8.73], [9.42, 12.33, 2.9], [11.2, 1.25, 12.0], [5.13, 8.38, 7.01], [12.89, 8.75, 2.91], [8.57, 7.07, 2.21], [13.52, 14.21, 6.73], [11.95, 0.06, 8.63], [0.98, 12.91, 0.39], [2.96, 13.91, 5.84], [9.54, 6.24, 12.32], [9.56, 8.87, 0.68], [10.05, 1.04, 5.46], [0.94, 2.87, 4.94], [3.28, 1.89, 4.84], [6.57, 12.24, 11.46], [12.95, 13.28, 14.11], [5.67, 1.7, 11.78], [5.67, 12.49, 8.05], [4.8, 4.01, 3.03], [12.45, 4.36, 8.07], [3.05, 11.0, 2.43], [8.05, 0.02, 14.25], [14.29, 10.45, 4.58], [10.85, 12.01, 13.43], [8.49, 0.14, 2.28], [11.49, 10.13, 11.88], [13.28, 10.79, 8.55], [8.35, 13.67, 10.46], [4.63, 13.88, 11.75], [4.82, 0.93, 1.05], [6.07, 10.04, 10.34]], "Sb": [[6.94, 5.56, 11.73], [1.58, 2.24, 10.5], [8.72, 10.37, 4.69], [12.06, 6.9, 11.37], [9.13, 2.59, 3.29], [2.87, 2.34, 2.18], [6.83, 12.08, 14.18], [13.84, 3.95, 13.99], [2.47, 13.87, 10.16], [0.28, 5.58, 5.2], [3.52, 4.44, 7.26], [6.58, 2.82, 4.64], [2.14, 7.14, 1.59], [3.8, 13.14, 14.18], [3.48, 3.9, 13.68], [4.17, 3.68, 10.89], [3.56, 5.8, 4.59], [7.48, 5.67, 8.87]], "Te": [[4.15, 0.44, 8.1], [13.74, 12.81, 11.56], [0.24, 2.05, 7.34], [1.03, 5.61, 8.29], [9.62, 3.17, 11.2], [11.03, 6.64, 8.8], [1.27, 1.86, 13.35], [5.81, 5.58, 1.15], [1.18, 10.19, 0.47], [0.96, 12.36, 6.89], [13.36, 8.8, 6.62], [4.68, 8.79, 13.97], [9.9, 5.17, 0.34], [10.6, 10.51, 9.23], [10.54, 2.13, 7.83], [10.51, 8.07, 4.03], [13.56, 1.98, 3.23], [6.57, 9.16, 3.2], [6.9, 2.95, 8.18], [3.39, 7.15, 10.43], [13.12, 4.25, 11.28], [12.0, 4.9, 5.49], [1.59, 5.97, 13.39], [8.63, 13.38, 6.45], [12.02, 12.48, 3.22], [3.77, 10.9, 9.35], [4.82, 11.96, 5.49], [6.01, 14.34, 3.16], [7.29, 9.46, 8.05], [12.01, 1.39, 0.04], [0.08, 9.14, 10.33], [12.18, 8.8, 0.33], [14.0, 6.24, 2.42], [7.77, 5.51, 5.26], [2.16, 9.05, 4.19], [1.41, 13.1, 2.99], [8.96, 8.9, 12.51]]}}, "density": {"method": "The volume that VASP's r²SCAN+rVV10 gave after the learned potential's quench.", "known_error": "It was about 4% under the measured density in 32 chalcogenide glasses and films.", "g_per_cm3": 5.63}, "thermal_conductivity": {"method": "Calculated by the harmonic theory of Allen and Feldman, in r²SCAN+rVV10 without spin, by our plane-wave PAW DFT code. That relaxed the cell's atoms again at its volume, to 0.003 eV/Å, and found its force constants by perturbation theory, at 300 eV and Γ. They were interpolated to 4×4×4 wavevectors. The long-ranged forces of the Born charges are left out in this cell, where the filled and empty levels at that k-point, which may be a defect's, lie within 0.5 eV, and the levels there are smeared by 0.05 eV. A mode's diffusivity sums its couplings to the others by the heat flux, and we gave that sum's delta function a Gaussian's standard deviation of 0.35 meV, which is four spacings of the lower half of the modes. The modes have Bose–Einstein statistics, and the structure is frozen at every temperature. Anharmonicity, the long free paths of sound waves, any electrons' heat and a film's interfaces are left out.", "known_error": "It usually reads low, and it failed its check on changes. For about 35 chalcogenide glasses and films at room temperature, it gave a median of about 0.75 of the measured value, and 0.6 to 1.15 for eight in ten. Most bulk selenides read about 0.7, as did Ge₂Sb₂Te₅, the best-measured film, while one laboratory's films and two Te-rich glasses mostly read high. It followed the changes among bulk Ge–Ga–Se glasses, but among like tellurides it did worse than assuming none. Other temperatures are unchecked, and many such glasses soften or crystallise below 600 K.", "at_300_k_w_per_m_k": 0.164, "along_x_y_and_z_at_300_k_w_per_m_k": [0.162, 0.162, 0.169], "by_temperature_w_per_m_k": {"100 K": 0.152, "150 K": 0.159, "200 K": 0.162, "250 K": 0.164, "300 K": 0.164, "400 K": 0.165, "500 K": 0.166, "600 K": 0.166}}, "run_times": ["r²SCAN+rVV10 relaxation, perturbation theory and Allen–Feldman sums in our DFT code (100 atoms): 962 s on 16 vCPUs (AMD EPYC)."]}